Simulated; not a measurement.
{"formula": "In7GaP8", "space_group": "F-43m", "property": "refractive index and optical absorption", "method": {"name": "r²SCAN+rVV10 by independent particles, moved to HSE06's gap, without excitons, local fields, phonons or spin–orbit coupling", "program": "dft", "known_error": "In our tests on 54 crystals with direct gaps over 1.2 eV, it missed the refractive index measured below the gap by 3% on average, while Abbe numbers were about a quarter too high, and absorption near the edge was often only half the measured."}, "notes": ["The onsets share the error of HSE06's gap. In our tests on 150 semiconductors to which it gave 1 to 4 eV, HSE06 missed the measured gap by 0.3 eV on average, and was up to about 1 eV too narrow in ionic ones."], "caution": "Some of these results are doubtful; see the notes after them.", "values": {"refractive_index_at_long_wavelengths": 3.02, "electronic_permittivity": 9.13, "refractive_index_at_589_nm": 3.41, "abbe_number": null, "onset_of_direct_absorption_at_1_per_μm_eV": 1.45, "onset_above_band_gap_eV": 0.04, "onset_of_direct_absorption_at_10_per_μm_eV": 2.74, "direct_absorption_at_589_nm_per_μm": 3.7, "efficiency_of_an_ideal_solar_cell_0.5_μm_thick_by_direct_absorption_percent": 30.0}, "structure": {"cell": {"a": 11.661}, "sites": [["In", "4a", 0, 0, 0], ["In", "24g", 0.0004, 0.25, 0.25], ["Ga", "4b", 0.5, 0.5, 0.5], ["P", "16e", 0.3804, 0.3804, 0.3804], ["P", "16e", 0.875, 0.875, 0.875]], "relaxed_in": "r²SCAN+rVV10", "starting_structure": "an ordered model of a disordered alloy, made by putting other elements into a structure from the Materials Project or the Crystallography Open Database and relaxing it with the learned potential PET-OMat"}, "ground_state": {"method": "r²SCAN+rVV10", "program": "dft", "energy_above_hull_meV_per_atom": 14, "magnetic_order": "none"}, "notes_on_the_results": {"notes": ["Every transition is moved up by 0.39 eV, which makes the least direct gap 1.41 eV, as in HSE06. That is also its band gap.", "The transition across r²SCAN+rVV10's least direct gap, at Γ, is allowed: its Kane energy 2|p|²/m is 9.62 eV, as a mean over polarisations. That is summed over the 3 transitions within about 0.03 eV of the lowest.", "Up to 8 eV, the mean ε₂, smoothed, has a peak of 25 at 5.0 eV.", "Light of 589 nm lies above the direct gap, so the index there is the real part of a complex one, which we haven't tested and which can change fast with the wavelength. The index rises by 0.2948 from 656 to 486 nm, for an Abbe number of 8.2, which doesn't count, since the crystal absorbs at or near those wavelengths.", "Sunlight (AM1.5G) offers 32.4 mA/cm² above the band gap of 1.41 eV, of which a film 500 nm thick on a mirror, with no reflection at its front, absorbs 29.3. With only the radiative loss of a perfect absorber with that gap, a film's efficiency would be 30.0%.", "The remaining notes are on the crystal's structure and ground state.", "At its size, the gap in r²SCAN+rVV10 is typically 20 to 40% too narrow, by our tests, and can be under half the real one."]}, "run_times": {"this_property": ["HSE06 single point (16 atoms, 4×4×4 k-mesh): 25 s on 16 vCPUs (AMD EPYC).", "r²SCAN+rVV10 single point with independent-particle optics, 2 runs (16 atoms, 4×4×4 k-mesh): 31 s (1 k-point for the optics, 24 empty bands) and 3.6 min (73 empty bands) on 4 vCPUs (AMD EPYC).", "Together these used 23 vCPU-minutes."]}}